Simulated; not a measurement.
{"formula": "Sr2Au7Sb", "space_group": "P-4m2", "property": "relaxed structure and formation energy", "method": {"name": "r²SCAN", "program": "dft", "known_error": "On alloys and other crystals with few anions or none in our tests, it missed measured formation enthalpies by 0.05 eV per atom and volumes by 1.5% on average. Its competing phases and elements may have used any of our builds. Put on one zero, their energies agreed within 0.13 meV per atom in nine of ten, but about one magnetic run in fifty ended in another state."}, "notes": ["A learned potential took the relaxation's first steps, and DFT finished it. No distortion of lower symmetry was looked for, except any that an order of spins or orbitals brings, so the crystal may be unstable against one.", "The values with spin–orbit coupling rest on a further run, with no atom moved. All the others leave it out.", "The hull is built from a list of measured and predicted phases of these elements, in the same method. Most of those were relaxed by a learned potential and then loosely by DFT, which in a few left the potential's cell as it was.", "In our tests the cohesive energies of 22 transition metals missed by 0.4 eV per atom on average, and a compound carries its elements' errors in proportion.", "The states at the Fermi level are averaged over about 0.1 eV.", "A label such as Au1 counts that element's sites, in the structure's order.", "The formation energy is relative to fcc Sr (ferromagnetic in r²SCAN, unlike the real metal; the moments lower that metal by about 8 meV per Sr atom), fcc Au and rhombohedral Sb.", "Our list of phases has no other structure of this formula, so none was compared."], "structure": {"cell": {"a": 4.289, "c": 12.65}, "sites": [["Sr", "2g", 0, 0.5, 0.2395], ["Au", "1a", 0, 0, 0], ["Au", "1b", 0.5, 0.5, 0], ["Au", "1c", 0.5, 0.5, 0.5], ["Au", "2g", 0, 0.5, 0.6495], ["Au", "2g", 0, 0.5, 0.8584], ["Sb", "1d", 0, 0, 0.5]], "relaxed_in": "r²SCAN", "before_relaxation": {"source": "a calculated one from the Alexandria database", "space_group": "P-4m2", "cell": {"a": 4.293, "c": 12.987}, "sites": [["Sr", "2g", 0, 0.5, 0.2392], ["Au", "1a", 0, 0, 0], ["Au", "1b", 0.5, 0.5, 0], ["Au", "1c", 0.5, 0.5, 0.5], ["Au", "2g", 0, 0.5, 0.6506], ["Au", "2g", 0, 0.5, 0.857], ["Sb", "1d", 0, 0, 0.5]]}}, "values": {"formation_energy_eV_per_atom": -0.507, "energy_above_hull_meV_per_atom": 88, "cohesive_energy_eV_per_atom": 3.52, "band_gap_eV": 0.0, "states_at_fermi_level_per_eV_per_atom": 0.28, "unenhanced_sommerfeld_coefficient_mJ_per_K2_per_mol_of_atoms": 0.67, "density_g_per_cm3": 11.96, "volume_Å3_per_atom": 23.27, "magnetic_order": "none", "formation_energy_with_spin_orbit_eV_per_atom": -0.504, "band_gap_with_spin_orbit_eV": 0.0, "states_at_fermi_level_with_spin_orbit_per_eV_per_atom": 0.3, "dimensions_of_bonding": 3, "is_polar": false, "nearest_neighbours_Å": {"Au–Au": 2.64, "Au–Sb": 2.86, "Sr–Au": 3.28}, "neighbours": {"Sr": "14 Au at 3.28 to 3.93 Å and 2 Sb at 3.93 Å", "Au1 and Au2": "8 Au at 2.79 to 3.03 Å and 4 Sr at 3.71 Å [distorted cuboctahedron]", "Au3": "4 Au at 2.86 Å, 4 Sb at 3.03 Å and 4 Sr at 3.93 Å", "Au4": "3 Au (1 at 2.64 and 2 at 2.86 Å), 2 Sb at 2.86 Å and 4 Sr at 3.34 Å", "Au5": "5 Au (1 at 2.64 and 4 at 2.79 Å) and 4 Sr at 3.28 Å", "Sb": "8 Au (4 at 2.86 and 4 at 3.03 Å) and 4 Sr at 3.93 Å"}, "lowest_mixture_of_other_formulas": [{"formula": "SrAu5", "space_group": "P6/mmm", "share_of_atoms": 0.6, "formation_energy_eV_per_atom": -0.482, "structure_is_from": "the Materials Project"}, {"formula": "SrAuSb", "space_group": "P6_3/mmc", "share_of_atoms": 0.3, "formation_energy_eV_per_atom": -1.019}, {"formula": "Au", "share_of_atoms": 0.1}], "energy_above_that_mixture_meV_per_atom": 88}, "notes_on_the_results": {"notes": ["No lower state came from starting with parallel spins."]}, "run_times": {"relaxation_and_ground_state": ["The learned potential PET-MAD, first guess at the structure, which DFT may not use (10 atoms): 25 s on 4 vCPUs (AMD EPYC).", "r²SCAN single point, 5 runs (10 atoms): from 16 s (128 k-points, light settings) to 30 s (384 k-points) on 4 vCPUs (Intel Xeon), summing to 1.9 min.", "r²SCAN relaxation (10 atoms, 144 k-points, 5 steps): 37 s on 4 vCPUs (Intel Xeon).", "r²SCAN relaxation (10 atoms, 384 k-points, 5 steps): 11 s on 16 vCPUs (AMD EPYC).", "r²SCAN single point with band energies (10 atoms, 196 k-points, bands at 121 k-points): 32 s on 16 vCPUs (Intel Xeon).", "r²SCAN single point with density of states (10 atoms, 147 k-points, 1,176-point k-mesh for the density of states): 23 s on 16 vCPUs (Intel Xeon).", "r²SCAN+SOC single point with density of states (10 atoms, 147 k-points, 1,176-point k-mesh for the density of states): 2.4 min on 16 vCPUs (AMD EPYC).", "Together these used 67 vCPU-minutes."]}}